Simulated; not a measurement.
{"formula": "Ca3Ag2Sn4", "space_group": "C2/m", "property": "electric field gradients and quadrupole couplings", "method": {"name": "r²SCAN", "program": "dft", "known_error": "In our tests on 74 crystals, 83 quadrupole couplings of various elements lay typically 10% from the measured ones, and within 25% four times in five, though small ones can be far off."}, "notes": ["The gradients are for atoms at rest. Vzz is the tensor's principal value of largest size. A coupling is the size of eQVzz/h, for the isotope's tabulated quadrupole moment Q (Stone, IAEA, INDC(NDS)-0833, 2021). A site's number counts its element's sites in the structure's order.", "Spin–orbit coupling is left out, which can move the gradients at and beside Sn. In our tests it moved some heavy elements' by next to nothing, and Bi's in Bi₂Se₃ by over half."], "caution": "Some of these results are doubtful; see the notes after them.", "structure": {"cell": {"a": 11.88, "b": 4.617, "c": 8.961, "beta": 104.17}, "sites": [["Ca", "2a", 0, 0, 0], ["Ca", "4i", 0.3762, 0, 0.304], ["Ag", "4i", 0.2951, 0, 0.6134], ["Sn", "4i", 0.0749, 0, 0.3921], ["Sn", "4i", 0.2951, 0, 0.9285]], "relaxed_in": "r²SCAN", "starting_structure": "a calculated one from the Alexandria database"}, "values": {"sites": {"Ca1": {"Vzz_1e21_V_per_m2": 0.93, "asymmetry": 0.8, "Vzz_axis": "at 61° to its shortest bond (to Sn)", "isotope": "43Ca", "quadrupole_coupling_size_MHz": 0.913, "highest_NQR_line_MHz": 0.182}, "Ca2": {"Vzz_1e21_V_per_m2": 0.89, "asymmetry": 0.09, "Vzz_axis": "at 63° to its shortest bond (to Ag)", "isotope": "43Ca", "quadrupole_coupling_size_MHz": 0.88, "highest_NQR_line_MHz": 0.188}, "Ag": {"Vzz_1e21_V_per_m2": 0.75, "asymmetry": 0.31}, "Sn1": {"Vzz_1e21_V_per_m2": 10.6, "asymmetry": 0.15}, "Sn2": {"Vzz_1e21_V_per_m2": -18.0, "asymmetry": 0.12}}}, "ground_state": {"method": "r²SCAN", "program": "dft", "energy_above_hull_meV_per_atom": 33, "magnetic_order": "none"}, "notes_on_the_results": {"notes": ["At Ag, Sn1 and Sn2, a coarser mesh of k-points may change the gradient by up to a quarter, or by 0.04 × 10²¹ V/m² where it is small."]}, "run_times": {"this_property": ["r²SCAN single point with electric field gradients, 2 runs (9 atoms): 18 s (810 k-points) and 35 s (1,728 k-points) on 16 vCPUs (AMD EPYC)."]}}